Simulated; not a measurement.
{"material": "Ruddlesden–Popper Ca₄Hf₃O₁₀, stress-free", "wanted": "its permittivity, soft modes and gap, as a capacitor's dielectric", "series": ["Ruddlesden–Popper A₄Hf₃O₁₀, stress-free: A changes", "Ruddlesden–Popper Ca₄M₃O₁₀, stress-free: M changes", "Ruddlesden–Popper Caₙ₊₁HfₙO₃ₙ₊₁, stress-free: n changes"], "method": "Plane-wave PAW DFT in VASP 6.6.1 (a patched build, r10), at 0 K and without spin, in a neutral periodic cell, Ca₈Hf₆O₂₀. It has a cutoff of 600 eV, mostly the GW potentials, a correction for Pulay stress, and 16 k-points, moved a quarter of a step off Γ. The learned potential PET-MAD searched for distortions from 34 shaken starts, and PBEsol relaxed its lowest minimum. Each functional relaxed the atoms and the lattice itself, and went on downhill wherever a vibration at Γ was unstable, alone or with a strain, whose stiffness was taken from the learned potential. So only distortions with this cell's period were tried. Force constants are by central differences: along all 99 directions in PBEsol, and along the soft and polar ones (15 in r²SCAN+rVV10 and 16 in the LDA) in the others, with PBEsol's between the rest. Optical permittivities and Born charges are by perturbation theory, which VASP doesn't have for meta-GGAs. So each permittivity that is labelled r²SCAN+rVV10 has that functional's structure and forces, but PBEsol's optical part and Born charges on that structure. For fields of 1 MV/cm, the atoms are relaxed at fixed strain under the field's forces on their zero-field Born charges, with the symmetry that the field leaves. Gaps are on a finer mesh through Γ. A hybrid's is for the r²SCAN+rVV10 structure, as PBEsol's gap there plus the hybrid's change from it on a coarse mesh. The dielectric-dependent hybrid is PBE0 with its share of exact exchange set to 1 over PBEsol's mean optical permittivity there.", "definitions": "Permittivities are relative and at fixed strain, for one domain with classical ions at 0 K, and have no part from moving walls, hopping defects or carriers. a, b and c are the conventional axes of the ideal Ruddlesden–Popper structure, as this cell deforms them. Where it shears them, values along a, b and c are along the three perpendicular directions that lie nearest to them. A mean is a third of the trace. A numerical range is for every force constant being 0.1 eV/Å² stiffer or softer, and a permittivity is given as over a value where a direction that carries a dipole is too flat to resolve. The permittivity between two fields is the change in electric displacement over the change in field, each applied to the relaxed cell. An axis's soft mode is the lowest transverse vibration that gives at least a tenth of the ions' permittivity along it, or else the one that gives most. Where several give about a tenth, a slight change in the forces can change which that is. A negative frequency is an imaginary one. A polar distortion is one that allows a polarisation which the ions on their ideal sites wouldn't, and may be only a dopant's off-centring. Shifts are from the nearest ideal sites, less the anions' mean shift. Their polarisation has no part from the electrons, and includes that of the atoms that move around a dopant or vacancy, which isn't ferroelectricity. Space groups hold within 0.012 Å, and coordinations are Hoppe's effective ones. A cell's framework is the bonds of the cations on Hf's sites, up to 1.3 times each one's mean length. The cell counts as its phase while it keeps most of the ideal framework's bonds, gains few others, and keeps roughly its shape, so it may be tilted, distorted, or rebuilt around a dopant.", "known_errors": ["Against measurements, where the first method is judged by marks that were set beforehand. In these checks alone, a cell with any polar distortion counts as having a 1/ε of 0, since none of the measured crystals is ferroelectric.", "1/ε of zirconates, hafnates, scandates and like perovskites at room temperature, in r²SCAN+rVV10, PBEsol and the LDA: 22 values are off by a mean 10%, 13% and 11%, or with signs −2.5%, −8% and −2.3% (mark 20%). That passes.", "1/ε between undoped oxides or their axes, in r²SCAN+rVV10, PBEsol and the LDA: 20 changes are off by 23%, 24% and 26% of their mean size (mark 50%); the sign is right in 20, 20 and 20 of 20 (mark 80%). That passes. Scored again afterwards, with each polar cell's own permittivity: 20 changes are off by 24%, 26% and 26% of their mean size; the sign is right in 20, 19 and 20 of 20.", "The permittivity in a field has no check against measurements for such oxides.", "Undoped oxides' soft modes at room temperature, in r²SCAN+rVV10, PBEsol and the LDA: 11 values are off by a mean 17%, 27% and 15%, or with signs −14%, −27% and −9% (mark 15%). That misses.", "Undoped oxides' lattice constants at room temperature, in r²SCAN+rVV10, PBEsol and the LDA: 12 values are off by a mean 0.2%, 0.3% and 1.2%, or with signs −0.2%, −0.3% and −1.2% (mark 0.5%). That passes.", "Undoped oxides' optical permittivity, which for the first method is PBEsol's on its structure, in r²SCAN+rVV10, PBEsol and the LDA: 7 values are off by a mean 15%, 16% and 15%, or with signs 15%, 16% and 15% (mark 10%). That misses.", "Undoped oxides' gaps, mostly optical ones, in HSE06, the dielectric-dependent hybrid, r²SCAN+rVV10, PBEsol and the LDA: 18 values are off by a mean 8%, 6%, 29%, 42% and 40%, or with signs −2.6%, 3.0%, −29%, −42% and −40% (mark 10%); 11 changes are off by 38%, 20%, 38%, 48% and 43% of their mean size (mark 50%); the sign is right in 10, 11, 10, 9 and 10 of 11 (mark 80%). That passes.", "A ferroelectric cell's permittivity is that of one frozen domain. So a dopant or strain that makes it more polar can lower it here, and yet raise it at room temperature, by bringing the Curie point nearer. No such permittivity has a check against measurements.", "A finer k-mesh moved a soft mode's force constant by up to 0.1 eV/Å² in rutile, anatase and SrTiO₃, which is about 3% of a permittivity of 100, and 30% of one of 1,000. Equivalent axes can differ by as much. Four cases were repeated whole on finer meshes, which moved their gaps by under 1%.", "In the first 63 repeats in Quantum ESPRESSO, with other potentials, PBEsol's 1/ε differed by a median 3%. Soft crystals differed more: KTaO₃'s permittivity was about 330 here and 2,500 there, and BaO's 109 and 75.", "The learned potential slightly favours polar forms. Of the first 135 cells that were searched again from another seed, two ended lower, by 1 and 4 meV per formula unit. "], "static_permittivity_along_a_b_c": {"r²SCAN+rVV10": [21.7, 21.7, 19.9], "PBEsol": [23.6, 23.6, 21.9], "LDA": [22.0, 22.0, 21.0]}, "mean_static_permittivity": {"r²SCAN+rVV10": 21.1, "PBEsol": 23.0, "LDA": 21.7}, "principal_static_permittivities": {"r²SCAN+rVV10": [19.0, 21.6, 22.7], "PBEsol": [20.7, 23.7, 24.6], "LDA": [19.7, 22.2, 23.2]}, "optical_permittivity_along_a_b_c": {"PBEsol": [4.27, 4.27, 4.2], "LDA": [4.3, 4.3, 4.23]}, "along b (the most polarisable axis in PBEsol)": {"static_permittivity's_numerical_range": {"r²SCAN+rVV10": [21.3, 22.0], "PBEsol": [23.1, 24.0], "LDA": [21.7, 22.4]}, "permittivity_between_fields_of_±1_MV_per_cm": {"r²SCAN+rVV10": 21.7, "PBEsol": 23.6, "LDA": 22.0}, "polarisation_gained_in_each_field_uC_per_cm2": {"r²SCAN+rVV10": [1.83, 1.83], "PBEsol": [2.0, 2.0], "LDA": [1.86, 1.86]}, "energy_stored_in_each_field_J_per_cm3": {"r²SCAN+rVV10": [0.91, 0.91], "PBEsol": [1.0, 1.0], "LDA": [0.93, 0.93]}}, "soft_mode_along_a_b_c_per_cm": {"r²SCAN+rVV10": [182, 182, 183], "PBEsol": [174, 174, 130], "LDA": [178, 178, 173]}, "its_share_of_the_ions'_permittivity": {"r²SCAN+rVV10": [0.15, 0.15, 0.24], "PBEsol": [0.15, 0.15, 0.1], "LDA": [0.15, 0.15, 0.26]}, "the_cell's_lowest_and_highest_optical_vibration_per_cm": {"PBEsol": [64, 779]}, "gap_eV": {"r²SCAN+rVV10": 5.13, "PBEsol": 4.54, "LDA": 4.52, "HSE06": 6.26, "dielectric-dependent hybrid": 6.88}, "dielectric-dependent_hybrid's_share_of_exact_exchange": 0.236, "space_group": {"r²SCAN+rVV10": "P2_1/c", "PBEsol": "P2_1/c", "LDA": "P2_1/c"}, "a_b_c_A": {"r²SCAN+rVV10": [3.997, 3.997, 27.809], "PBEsol": [3.996, 3.996, 27.758], "LDA": [3.96, 3.96, 27.472]}, "angles_deg": {"r²SCAN+rVV10": [89.4, 89.4, 88.3], "PBEsol": [89.4, 89.4, 88.3], "LDA": [89.4, 89.4, 88.1]}, "volume_per_formula_unit_A3": {"r²SCAN+rVV10": 221.98, "PBEsol": 221.5, "LDA": 215.26}, "mean_polar_shift_of_Hf_along_a_b_c_A": {"r²SCAN+rVV10": [0.0, 0.0, 0.0], "PBEsol": [0.0, 0.0, 0.0], "LDA": [0.0, 0.0, 0.0]}, "mean_angle_at_the_anions_that_join_octahedra_deg": {"r²SCAN+rVV10": 146.7, "PBEsol": 146.3, "LDA": 145.5}, "what_explains_them_in_r²SCAN+rVV10": {"by_element": {"Ca": {"mean_bond_A": 2.403, "shortest_bond_A": 2.248, "coordination": 5.8, "largest_shift_A": 0.33, "mean_PBEsol_born_charge_along_a_b_c_e": [2.37, 2.37, 2.47]}, "Hf": {"mean_bond_A": 2.08, "shortest_bond_A": 2.054, "coordination": 6.0, "largest_shift_A": 0.14, "mean_PBEsol_born_charge_along_a_b_c_e": [5.57, 5.57, 5.23]}, "O": {"largest_shift_A": 0.65, "mean_PBEsol_born_charge_along_a_b_c_e": [-2.62, -2.62, -2.56]}}, "framework's_bonds": {"ideal": 36, "lost": 0, "new": 0}, "valence_edge": {"over_the_mean_potential_at_the_oxygen_cores_eV": 121.41, "elements'_shares": {"O": 0.94}}, "conduction_edge": {"over_the_mean_potential_at_the_oxygen_cores_eV": 126.54, "elements'_shares": {"Hf": 0.78, "Ca": 0.15, "O": 0.07}}}, "run_times": ["a search with the learned potential PET-MAD, 3 runs (16 to 34 atoms): 34 to 188 s each on 16 vCPUs (AMD EPYC, Intel Xeon).", "PBEsol relaxation in VASP, 2 runs (34 atoms): 383 to 514 s each on 32 vCPUs (AMD EPYC).", "PBEsol forces on displaced atoms in VASP, 5 runs (34 atoms): 1,225 to 2,632 s each on 32 vCPUs (AMD EPYC, Intel Xeon).", "r²SCAN+rVV10 relaxation in VASP (34 atoms): 1,200 s on 32 vCPUs (AMD EPYC).", "PBEsol permittivity and Born charges by perturbation theory in VASP, 2 runs (34 atoms): 1,946 to 2,596 s each on 32 vCPUs (AMD EPYC, Intel Xeon).", "r²SCAN+rVV10 forces on displaced atoms in VASP, 5 runs (34 atoms): 517 to 1,849 s each on 32 vCPUs (AMD EPYC, Intel Xeon).", "r²SCAN+rVV10 relaxation under constant forces in VASP (34 atoms): 1,194 s on 32 vCPUs (AMD EPYC).", "r²SCAN+rVV10 levels on a fine mesh in VASP (34 atoms): 389 s on 32 vCPUs (AMD EPYC).", "PBEsol relaxation under constant forces in VASP (34 atoms): 707 s on 32 vCPUs (AMD EPYC).", "PBEsol levels on a fine mesh in VASP, 2 runs (34 atoms): 228 to 230 s each on 32 vCPUs (AMD EPYC).", "LDA relaxation in VASP (34 atoms): 341 s on 32 vCPUs (Intel Xeon).", "LDA forces on displaced atoms in VASP, 2 runs (34 atoms): 211 to 1,588 s each on 32 vCPUs (AMD EPYC, Intel Xeon).", "LDA permittivity and Born charges by perturbation theory in VASP (34 atoms): 1,518 s on 32 vCPUs (AMD EPYC).", "LDA relaxation under constant forces in VASP (34 atoms): 312 s on 32 vCPUs (Intel Xeon).", "LDA levels on a fine mesh in VASP (34 atoms): 187 s on 32 vCPUs (AMD EPYC).", "HSE06 single point in VASP, 3 runs (16 to 34 atoms): 238 to 1,348 s each on 32 vCPUs (AMD EPYC, Intel Xeon).", "dielectric-dependent hybrid single point in VASP (34 atoms): 2,655 s on 32 vCPUs (AMD EPYC).", "PBEsol relaxation in VASP, 4 runs (16 to 20 atoms): 96 to 194 s each on 16 vCPUs (AMD EPYC).", "PBEsol forces on displaced atoms in VASP, 3 runs (16 to 20 atoms): 248 to 638 s each on 16 vCPUs (AMD EPYC, Intel Xeon).", "r²SCAN+rVV10 relaxation in VASP, 2 runs (16 to 20 atoms): 703 to 951 s each on 16 vCPUs (AMD EPYC).", "PBEsol permittivity and Born charges by perturbation theory in VASP, 2 runs (16 to 20 atoms): 519 to 528 s each on 16 vCPUs (AMD EPYC).", "r²SCAN+rVV10 forces on displaced atoms in VASP, 3 runs (16 to 20 atoms): 689 to 726 s each on 16 vCPUs (AMD EPYC).", "LDA relaxation in VASP, 2 runs (16 to 20 atoms): 184 to 231 s each on 16 vCPUs (AMD EPYC).", "LDA forces on displaced atoms in VASP, 3 runs (16 to 20 atoms): 131 to 367 s each on 16 vCPUs (AMD EPYC).", "PBEsol levels on a fine mesh in VASP, 2 runs (16 to 20 atoms): 185 to 204 s each on 16 vCPUs (AMD EPYC)."]}